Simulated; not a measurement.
{"formula": "CoPt3O8", "space_group": "R-3m", "property": "band gap and magnetic moments under pressure", "method": {"name": "r²SCAN+rVV10, from cells of slightly less and more volume with the shape and atoms relaxed, at 0 K", "program": "dft", "known_error": "In our tests of r²SCAN on nine mostly stiff crystals without moments, the gap's dE/d ln V was on average 1.0 eV from the measured one and its dE/dP 7 meV per GPa, though a soft crystal's error per GPa can be many times that, and those tests say nothing of a magnet's slopes."}, "notes": ["Its molecules, chains or layers are only weakly bound to one another, so the modulus, and any slope per GPa, is rough.", "The slopes leave out spin–orbit coupling, which can change them.", "The remaining notes are on the crystal's structure and ground state.", "Without a U, the gap in r²SCAN+rVV10 of a compound with moments on an open d shell can be several times too narrow.", "r²SCAN+rVV10 can choose the wrong magnetic order, or give one to a crystal that really has none."], "caution": "Some of these results are doubtful; see the notes after them.", "values": {"gap_slope_with_pressure_meV_per_GPa": -8.4, "gap_slope_with_log_volume_eV": 0.45, "least_direct_gap_slope_with_log_volume_eV": 0.47, "log_moment_slope_with_log_volume": 0.37, "hydrostatic_bulk_modulus_GPa": 53.7}, "structure": {"cell": {"a": 6.081, "c": 12.753}, "sites": [["Co", "3a", 0, 0, 0], ["Pt", "9e", 0.5, 0, 0], ["O", "6c", 0, 0, 0.2574], ["O", "18h", 0.1587, 0.8413, 0.0718]], "relaxed_in": "r²SCAN+rVV10", "starting_structure": "a calculated one from the Alexandria database"}, "ground_state": {"method": "r²SCAN+rVV10", "program": "dft", "energy_above_hull_meV_per_atom": 98, "band_gap_eV": 0.5, "band_gap_with_spin_orbit_eV": 0.44, "magnetic_order": "antiferromagnetic", "kind_of_order_is_decided_in_this_method": false}, "notes_on_the_results": {"notes": ["With 2% less and more volume (steps of 0.02 in ln V), and the shape and atoms relaxed, in the same magnetic order, the pressure changes by +1.21 and −0.94 GPa, which is a bulk modulus of 53.7 GPa. Each 1% of volume changes a by 0.05% and c by 0.90%.", "The r²SCAN+rVV10 gap changes by −8 meV when squeezed and by +10 meV when stretched, so dE/d ln V is 0.45 eV and dE/dP is −8.4 meV per GPa.", "The least direct gap changes by −9 meV when squeezed and by +10 meV when stretched, so its dE/d ln V is 0.47 eV and its dE/dP is −8.7 meV per GPa.", "The integral of the spin density's size, which is 0.10 μB per atom, changes by −0.85% when squeezed and by +0.62% when stretched, so d ln m/d ln V is 0.37.", "A slope of under 1 eV in the volume is within the method's error, so even its sign is unsure.", "The remaining notes are on the crystal's structure and ground state.", "The magnetic order is undecided, since the lowest states are too close to rank with confidence."]}, "run_times": {"this_property": ["r²SCAN+rVV10 relaxation in a fixed cell, 5 runs (24 atoms, 196 k-points, spin-polarised): from 13 s (1 step) to 29 s (5 steps) on 16 vCPUs (AMD EPYC), summing to 1.7 min.", "r²SCAN+rVV10 single point with band energies, 3 runs (24 atoms, 196 k-points, bands at 29 k-points, spin-polarised): 12 to 16 s each on 16 vCPUs (AMD EPYC), summing to 44 s.", "Together these used 39 vCPU-minutes."]}}